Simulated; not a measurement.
{"formula": "Na3Sc3VO8", "space_group": "R-3m", "property": "magnetic ground state among collinear orders", "method": {"name": "r²SCAN+U (U = 1 eV on V)", "program": "dft", "known_error": "On oxides and halides with a U in our tests, it told rightly whether a magnet has a net moment or is an antiferromagnet in 158 of 184, missed measured ordered moments by 0.3 μB on average, and gave an order to 10 of 11 that really have none. Its competing phases and elements may have used any of our builds. Put on one zero, their energies agreed within 0.13 meV per atom in nine of ten, but about one magnetic run in fifty ended in another state."}, "notes": ["The moments are spins alone, and a site's is that within a sphere whose radius is about 0.4 of its atom's shortest bond.", "A U can give moments to a compound with one d electron that really has none, as it does the metal SrVO₃, and VO₂, whose ions really pair."], "caution": "Some of these results are doubtful; see the notes after them.", "structure": {"cell": {"a": 6.205, "c": 16.263}, "sites": [["Na", "9d", 0.5, 0, 0.5], ["Sc", "9e", 0.5, 0, 0], ["V", "3a", 0, 0, 0], ["O", "6c", 0, 0, 0.2657], ["O", "18h", 0.1554, 0.8446, 0.0637]], "relaxed_in": "r²SCAN+U (U = 1 eV on V)", "starting_structure": "a calculated one from the Alexandria database"}, "values": {"magnetic_order": "ferromagnetic", "kind_of_order_is_decided_in_this_method": false, "net_moment_μB_per_formula_unit": 1.0, "magnetisation_T": 0.064, "site_moments_μB": {"V": 0.82}, "list_of_orders": [{"order": "spins opposed in 2/3 of the V–V pairs at 6.20 Å and 1/3 at 6.50 Å", "energy_meV_per_magnetic_atom": -0.1}, {"order": "spins opposed in 2/3 of the V–V pairs at 6.20 Å and 2/3 at 6.50 Å", "energy_meV_per_magnetic_atom": -0.1}, {"order": "parallel spins", "energy_meV_per_magnetic_atom": 0}, {"order": "spins opposed in none of the V–V pairs at 6.20 Å and all at 6.50 Å", "energy_meV_per_magnetic_atom": 0.2}]}, "ground_state": {"method": "r²SCAN+U", "program": "dft", "energy_above_hull_meV_per_atom": 46}, "notes_on_the_results": {"notes": ["By their coarse meshes of k-points, the list's energies can be several meV off.", "The lowest orders that were compared lie within 1 meV per magnetic atom of each other, so in this method the crystal would order only below about 10 K, if at all, unless other pairs of spins couple more strongly.", "The magnetic order is undecided, since the lowest states are too close to rank with confidence. One of them has opposed spins and no net moment, and the values are for another.", "No state is clearly lower than this one, of those found from five collinear starts. The list's distances and energies, per V, are from rougher runs with fewer k-points, on the structure relaxed from parallel spins. With the full k-points, and relaxed only where that promised a gain, the best other state lies 0.1 meV per V lower. That is so slight that parallel spins are shown by convention. The gap depends on the order: in r²SCAN+U and on the same k-points, another state, with opposed spins and no net moment, has a gap that is 0.05 eV wider. The list leaves out the state without moments, which lies at +805.", "The electrons with a U may settle in several states, and this is the lowest that a search found in this cell."]}}